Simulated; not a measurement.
{"formula": "La2MgPd2", "space_group": "P4/mbm", "property": "surface energy and work function", "of": {"face": "(2 0 1)", "termination": "Pd, with La at 0.30 Å beneath it as cut"}, "method": {"name": "r²SCAN on a slab", "program": "dft", "known_error": "In our r²SCAN tests, work functions were 0.2 eV too low on average and up to 0.7 (37 faces of 16 crystals), and five elements' mean surface energies within 21% of measurement; compounds' are untested."}, "notes": ["The surface stress is rough: in our test on one face of a metal, it went from 0.8 to 1.9 N/m with the mesh and the thickness.", "The cut breaks 13.5 La–Pd (2.98 to 3.14 Å), 9.0 La–Mg (3.55 Å), 4.5 Mg–Pd (3.09 Å) and 2.3 La–La (3.83 Å) bonds per nm², for the two new faces together.", "The slab is bare and stoichiometric. A learned potential (PET-OMat) chose its cut and starting positions, from which r²SCAN relaxed it. A reconstruction may have been missed, and no other thickness was tried."], "values": {"surface_energy_J_per_m2": 0.91, "work_function_eV": 2.95, "tensile_surface_stress_averaged_over_directions_N_per_m": 0.5, "outer_atoms_move_out_from_slab_middle_A": {"Pd": -0.34}}, "structure": {"cell": {"a": 7.88, "c": 4.035}, "sites": [["La", "4g", 0.172, 0.672, 0], ["Mg", "2b", 0, 0, 0.5], ["Pd", "4h", 0.3692, 0.8692, 0.5]], "relaxed_in": "r²SCAN", "starting_structure": "a calculated one from the Open Quantum Materials Database", "slab": {"atoms": 40, "thickness_A": 11.3, "surface_cell": {"a": 7.88, "b": 11.28, "gamma": 90.0}}}, "ground_state": {"method": "r²SCAN", "program": "dft", "energy_above_hull_meV_per_atom": 0, "magnetic_order": "none"}, "run_times": {"this_property": ["The learned potential PET-OMat, first guess at the structure, which DFT may not use (10 atoms): 7 s on 4 vCPUs (Intel Xeon).", "The learned potential PET-OMat, screening and relaxations of candidate slabs, 3 runs (at most 112 atoms): from 40 s (1 face) to 3.1 min (11 faces) on 16 vCPUs (AMD EPYC), summing to 4.6 min.", "r²SCAN relaxation in a fixed cell, 5 runs (cell with vacuum): from 28 s (20 atoms, 45 k-points, 5 steps) to 89 s (40 atoms, 27 k-points, 5 steps) on 16 vCPUs, summing to 5.2 min.", "r²SCAN single point, 9 runs: from 30 s (10 atoms, 840 k-points) to 72 s (40 atoms, 35 k-points, cell with vacuum) on 16 vCPUs, summing to 7.3 min.", "Together these used 4.6 vCPU-hours.", "These runs were for 5 cuts of its faces together."]}}